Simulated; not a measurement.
{"formula": "BaEu2CoO5", "space_group": "Immm", "property": "band gap", "method": {"name": "HSE06, without phonons or spin–orbit coupling", "program": "dft", "known_error": "In our tests on 44 magnetic insulators of 3d metals, HSE06 missed the measured gap, mostly an edge of absorption, by 0.7 eV on average, and was usually too wide."}, "notes": ["HSE06 can hold up moments and open a false gap in a compound that is really a metal, as many with one d electron or a mixed valence are.", "HSE06 with spin–orbit coupling isn't set up here for magnets.", "Spin–orbit coupling, which is left out, splits a partly filled f shell, and may change this gap markedly.", "Coordinates of k are in the reciprocal axes of the conventional cell.", "The remaining notes are on the crystal's structure and ground state.", "r²SCAN can make the volume of a compound of divalent Eu 5% too small. It also binds trivalent Eu too weakly, by about 0.6 eV for each Eu atom beyond its usual error, in our test against measurement.", "r²SCAN+U can choose the wrong magnetic order, or give one to a crystal that really has none."], "caution": "The crystal's structure or ground state is in some doubt; see the notes after the results.", "structure": {"cell": {"a": 3.778, "b": 5.888, "c": 11.607}, "sites": [["Ba", "2a", 0, 0, 0], ["Eu", "4j", 0.5, 0, 0.295], ["Co", "2c", 0.5, 0.5, 0], ["O", "2d", 0.5, 0, 0.5], ["O", "8l", 0, 0.2405, 0.3568]], "relaxed_in": "r²SCAN+U (U = 2.3 eV on Co)", "starting_structure": "a calculated one from the Materials Project"}, "values": {"band_gap_eV": 1.02, "gap_type": "direct", "valence_top_at": "zone-boundary point k = (0.5, 0, 0.5)", "conduction_bottom_at": "zone-boundary point k = (0.5, 0, 0.5)", "least_direct_gap_eV": 1.02, "band_gap_with_spin_orbit_eV": null, "sizes_of_the_largest_moments_within_atomic_spheres_μB": {"Eu": 5.91, "Co": 2.5}}, "ground_state": {"method": "r²SCAN+U", "program": "dft", "energy_above_hull_meV_per_atom": 0, "band_gap_eV": 0.0, "magnetic_order": "ferromagnetic", "kind_of_order_is_decided_in_this_method": false}, "notes_on_the_results": {"notes": ["Both edges belong to the majority spin.", "The structure was relaxed as a metal's, since r²SCAN+U leaves it no gap.", "The remaining notes are on the crystal's structure and ground state.", "Its Eu has a moment of about 6 μB, which marks it as trivalent, or nearly so. The real trivalent ion has no moment in its ground state, since its orbital moment, which is left out here, cancels its spin. r²SCAN+U also puts its one empty majority-spin 4f level at or just above the Fermi level, which closes any real gap or makes it far too narrow.", "The magnetic order is undecided, since the lowest states are too close to rank with confidence.", "r²SCAN puts europium's filled 4f states too high, which often closes a gap, and then makes its magnetic order unreliable. In that functional the crystal's electrons nearly fill whole bands, so the real one may well be a semiconductor."]}, "run_times": {"this_property": ["HSE06 single point with band energies, 2 runs (9 atoms, 135 k-points, spin-polarised): 36 s (bands at 5 k-points) and 67 s (bands at 14 k-points) on 16 vCPUs (AMD EPYC)."]}}